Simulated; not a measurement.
{"series": "Permittivity and gap: perovskite SrTiO₃ with 4 M for Sr in 8 formula units, with its cations in a quasi-random order, as a (110) film at +2% biaxial strain", "what_changes": "M", "about": "These values are gathered from the members' own records, and the series may have further members that aren't given here. A pair of members is compared in the methods that have both. The methods disagree on it if two put it in opposite orders, each by more than any stated margin, and it's otherwise too close to tell if one is within that margin. Signs are counted likewise. A percentage is null where the mean size is within the margin. Agreement between methods doesn't show that they're right.", "quantities": [{"quantity": "1000 over the static permittivity normal to the film", "methods_and_checks": ["DFT in VASP at 0 K, in small ordered cells, from structures that the learned potential PET-MAD proposed. Each functional has its own relaxations. A ferroelectric cell's permittivity is that of one frozen domain. So a dopant or strain that makes it more polar can lower it here, and yet raise it at room temperature, by bringing the Curie point nearer. No such permittivity has a check against measurements. Of the checks against measurements that bear on such cells, r²SCAN+rVV10 passed 2 and missed 4, as the members' records say. It missed the check of changes with doping and alloying. A doped cell is one arrangement in one shape of cell, either of which can decide the sign of a change. Undoped SrTiO₃ is slightly ferroelectric here in r²SCAN+rVV10 and PBEsol, but not in the LDA, so a change that undoes this can raise its permittivity. The real crystal isn't polar even when cold, because of its ions' quantum motion, which is left out here."], "members": [{"member": "Ba", "note": "As the cell repeats, its added Ba atoms form an endless network of sites under 4 Å apart. By formal charges, its ions' shifts give a polarisation in µC/cm² of 26.1 in r²SCAN+rVV10, 26.9 in PBEsol and 22.3 in the LDA. Its own record lists a doubt.", "r²SCAN+rVV10": 14.1, "PBEsol": 13.1, "LDA": 7.5}, {"member": "Ca", "note": "As the cell repeats, its added Ca atoms form an endless network of sites under 4 Å apart. Its own record lists a doubt."}]}, {"quantity": "1000 over the mean static permittivity", "methods_and_checks": ["DFT in VASP at 0 K, in small ordered cells, from structures that the learned potential PET-MAD proposed. Each functional has its own relaxations. A ferroelectric cell's permittivity is that of one frozen domain. So a dopant or strain that makes it more polar can lower it here, and yet raise it at room temperature, by bringing the Curie point nearer. No such permittivity has a check against measurements. Of the checks against measurements that bear on such cells, r²SCAN+rVV10 passed 2 and missed 4, as the members' records say. It missed the check of changes with doping and alloying. A doped cell is one arrangement in one shape of cell, either of which can decide the sign of a change. Undoped SrTiO₃ is slightly ferroelectric here in r²SCAN+rVV10 and PBEsol, but not in the LDA, so a change that undoes this can raise its permittivity. The real crystal isn't polar even when cold, because of its ions' quantum motion, which is left out here."], "members": [{"member": "Ba", "note": "As the cell repeats, its added Ba atoms form an endless network of sites under 4 Å apart. By formal charges, its ions' shifts give a polarisation in µC/cm² of 26.1 in r²SCAN+rVV10, 26.9 in PBEsol and 22.3 in the LDA. Its own record lists a doubt.", "r²SCAN+rVV10": 16.5, "PBEsol": 15.0, "LDA": 8.5}, {"member": "Ca", "note": "As the cell repeats, its added Ca atoms form an endless network of sites under 4 Å apart. Its own record lists a doubt.", "r²SCAN+rVV10": 9.0}]}, {"quantity": "the permittivity between fields of ±1 MV/cm normal to the film", "methods_and_checks": ["DFT in VASP at 0 K, in small ordered cells, from structures that the learned potential PET-MAD proposed. Each functional has its own relaxations. Of the checks against measurements that bear on such cells, r²SCAN+rVV10 passed none and missed 1, as the members' records say. A doped cell is one arrangement in one shape of cell, either of which can decide the sign of a change."], "members": [{"member": "Ba", "note": "As the cell repeats, its added Ba atoms form an endless network of sites under 4 Å apart. The field switches it in the LDA. Its own record lists a doubt.", "r²SCAN+rVV10": 80.1, "PBEsol": 88.8, "LDA": 256.0}, {"member": "Ca", "note": "As the cell repeats, its added Ca atoms form an endless network of sites under 4 Å apart. Its own record lists a doubt."}]}, {"quantity": "the gap, in eV", "methods_and_checks": ["DFT in VASP at 0 K, in small ordered cells, from structures that the learned potential PET-MAD proposed. Each functional has its own relaxations, but for the hybrids and any G₀W₀, which are on the r²SCAN+rVV10 structures. Of the checks against measurements that bear on such cells, HSE06 passed 1 and missed none, as the members' records say. A doped cell is one arrangement in one shape of cell, either of which can decide the sign of a change."], "members": [{"member": "Ba", "note": "As the cell repeats, its added Ba atoms form an endless network of sites under 4 Å apart. Its own record lists a doubt.", "r²SCAN+rVV10": 2.63, "PBEsol": 2.23, "LDA": 2.0, "HSE06": 3.75, "dielectric-dependent hybrid": 3.79}, {"member": "Ca", "note": "As the cell repeats, its added Ca atoms form an endless network of sites under 4 Å apart. Its own record lists a doubt.", "r²SCAN+rVV10": 2.59, "PBEsol": 2.24, "LDA": 2.13, "HSE06": 3.74, "dielectric-dependent hybrid": 3.78}], "agreement": {"margin": 0.02, "all methods": {"on_each_member's_sign": {"agree": 2, "disagree": 0}, "on_each_pair's_order": {"agree": 0, "disagree": 1}}, "PBEsol against r²SCAN+rVV10": {"on_each_member's_sign": {"agree": 2, "disagree": 0}, "on_each_pair's_order": {"agree": 0, "disagree": 0, "too_close_to_tell": 1}, "mean_difference": -0.375, "mean_absolute_difference_as_percent_of_the_mean_size": 14.4, "mean_absolute_difference_in_changes_between_members_as_percent_of_their_mean_size": 125.0}, "LDA against r²SCAN+rVV10": {"on_each_member's_sign": {"agree": 2, "disagree": 0}, "on_each_pair's_order": {"agree": 0, "disagree": 1}, "mean_difference": -0.545, "mean_absolute_difference_as_percent_of_the_mean_size": 20.9, "mean_absolute_difference_in_changes_between_members_as_percent_of_their_mean_size": 425.0}, "HSE06 against r²SCAN+rVV10": {"on_each_member's_sign": {"agree": 2, "disagree": 0}, "on_each_pair's_order": {"agree": 0, "disagree": 0, "too_close_to_tell": 1}, "mean_difference": 1.14, "mean_absolute_difference_as_percent_of_the_mean_size": 43.5, "mean_absolute_difference_in_changes_between_members_as_percent_of_their_mean_size": 75.0}, "dielectric-dependent hybrid against r²SCAN+rVV10": {"on_each_member's_sign": {"agree": 2, "disagree": 0}, "on_each_pair's_order": {"agree": 0, "disagree": 0, "too_close_to_tell": 1}, "mean_difference": 1.18, "mean_absolute_difference_as_percent_of_the_mean_size": 45.0, "mean_absolute_difference_in_changes_between_members_as_percent_of_their_mean_size": 75.0}}}]}